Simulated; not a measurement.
{"formula": "ZnInAlS4", "space_group": "I-4", "property": "spin–orbit splittings at the band edges", "method": {"name": "r²SCAN with spin–orbit coupling", "program": "dft", "known_error": "In our tests on 11 semiconductors with no atom heavier than tellurium, r²SCAN's split-off energies were typically 5% under the measured ones (in Carrier and Wei, arXiv:cond-mat/0403409), while its gaps are usually too narrow, and its spin splittings have had only one test against measurement (Sakano et al., arXiv:1205.3005)."}, "notes": ["The bands, and so the gap, were made self-consistent with spin–orbit coupling, with no atom moved.", "The remaining notes are on the crystal's structure and ground state.", "The gap in r²SCAN is typically 20 to 30% too narrow, by our tests."], "structure": {"cell": {"a": 5.526, "c": 10.413}, "sites": [["Zn", "2a", 0, 0, 0], ["In", "2b", 0, 0, 0.5], ["Al", "2c", 0, 0.5, 0.25], ["S", "8g", 0.2345, 0.2444, 0.1354]], "relaxed_in": "r²SCAN", "starting_structure": "a calculated one, made by putting other elements into a structure from the Materials Project or the Crystallography Open Database and relaxing it with the learned potential PET-OMat"}, "values": {"r²SCAN_gap_without_the_coupling_eV": 2.69, "r²SCAN_gap_with_the_coupling_eV": 2.67, "valence_top_at": "Γ", "conduction_bottom_at": "Γ", "valence_split_off_energy_eV": 0.072, "valence_spin_splitting_meV": 0, "valence_spin_splitting_coefficient_α_eV_Å": "under 0.05", "conduction_spin_splitting_meV": 0, "conduction_spin_splitting_coefficient_α_eV_Å": "under 0.05"}, "ground_state": {"method": "r²SCAN", "program": "dft", "energy_above_hull_meV_per_atom": 3, "magnetic_order": "none"}, "notes_on_the_results": {"notes": ["Without the coupling, the valence edge at Γ has three levels within 83 meV. With it, the second pair of levels there lies 31 meV lower than the first, and the third 122 meV lower. That fits one threefold level which the crystal field has split, with a split-off energy of 72 meV, though the levels' orbitals weren't examined.", "Without the coupling, the conduction edge isn't a threefold level that lies clear of the other bands, so it gets no split-off energy.", "Spins at the valence edge: the band's two branches lie within 1 meV of each other. Near Γ they have no splitting that is linear in k, or one with a coefficient under 0.05 eV Å. The fit gives about 0.021, which is too small to be resolved here.", "Spins at the conduction edge: the band's two branches lie within 1 meV of each other. Near Γ they have no splitting that is linear in k, or one with a coefficient under 0.05 eV Å."]}, "run_times": {"this_property": ["r²SCAN+SOC single point with band energies (7 atoms, 4×4×4 k-mesh, with a search for the band edges over many further k-points): 13 s on 16 vCPUs (AMD EPYC)."]}}